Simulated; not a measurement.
{"formula": "InGa2Al", "space_group": "P4/mmm", "property": "optical response and colour of a metal", "method": {"name": "r²SCAN", "program": "dft", "known_error": "In our tests on 21 metals, its reflectance near 633 nm missed the measured one by 4 percentage points in the median, but by 19 to 28 in copper, TiN and AuAl₂, and in an earlier test by 38 in VN."}, "notes": ["The spectrum is that of independent particles, without local fields or spin–orbit coupling. The free electrons' damping isn't calculated, but taken as 0.1 eV. The transitions between bands are smeared by 0.1 eV, and their lifetimes, which would smooth peaks and dips, are left out.", "A reflectance is a flat surface's at normal incidence, and the colour is that of its mirror reflection in daylight. They and ε are means over polarisations. The film is free-standing and has that mean ε, and the sunlight is AM1.5G. The sphere is far smaller than the wavelength, and a value for a range is a mean over photon energy.", "The lowest plasmon is taken as the first energy at which ε₁ rises through zero with an ε₂ under 2, or under 5 if that zero is sharp. The strongest peak of energy loss can lie far higher. Over 8 eV ε₁ often grazes zero, so the plasmon can be many eV wide, and another zero could have counted. Its energy hasn't been tested against measurement."], "structure": {"cell": {"a": 3.031, "c": 8.491}, "sites": [["In", "1a", 0, 0, 0], ["Ga", "2h", 0.5, 0.5, 0.2826], ["Al", "1b", 0, 0, 0.5]], "relaxed_in": "r²SCAN", "starting_structure": "a calculated one from the Alexandria database"}, "values": {"unscreened_plasma_energy_of_free_electrons_eV": 10.74, "least_unscreened_plasma_energy_over_polarisations_eV": 10.34, "polarisation_of_plasmon_and_onset": "none, as they are those of the mean ε", "lowest_plasmon_eV": 13.08, "interband_onset_eV": null, "reflectance_percent": {"450 nm": 93, "550 nm": 93, "633 nm": 93, "650 nm": 92}, "permittivity_at_633_nm": {"ε1": -57, "ε2": 18}, "interband_ε2": {"0.5 eV": 144, "0.75 eV": 146, "1 eV": 95, "1.25 eV": 66, "1.5 eV": 40, "2 eV": 16, "3 eV": 3.9, "5 eV": 0.92}, "plasmonic_quality_−ε1/ε2_at_633_nm": 3.1, "colour_CIELAB": {"L*": 97, "a*": 0, "b*": 0, "C*": 0}, "sunlight_absorbed_by_an_opaque_piece_percent": 8, "daylight_through_a_10_nm_film_percent": 9, "width_of_hyperbolic_range_eV": 0.0, "absorption_of_a_small_sphere_in_water_um2_per_um3": {"400 to 700 nm": 2.0, "700 to 1350 nm": 0.64}, "mean_interband_ε2_from_800_to_2500_nm": 99}, "ground_state": {"method": "r²SCAN", "program": "dft", "energy_above_hull_meV_per_atom": 119, "magnetic_order": "none"}, "notes_on_the_results": {"notes": ["The free electrons' plasma energy is 10.74 eV (10.9 across c and 10.3 along c). With the transitions between bands, the lowest plasmon lies at 13.08 eV, where the mean ε₁ rises through zero and ε₂, with the free electrons' part, is 0.05.", "Up to 8 eV, the mean ε₂ of the transitions between bands has a local peak of 171 at 0.6 eV. It is already over 1 at 0.3 eV, the lowest energy that is looked at, so no onset is given. A clear window, in which it stays under 1 just above the plasmon, is looked for only where the plasmon lies under 5 eV.", "At 633 nm, depending on the polarisation, it reflects 93% across c and 91% along c, a contrast of 3 points by the unrounded values.", "The absorption of a small sphere of it in water has no strong, clear peak between 0.5 and 5 eV, but rises to 26 μm² per μm³ by 5 eV. The sphere's plasmon needs ε₁ near −3.5 and a small ε₂."]}, "run_times": {"this_property": ["r²SCAN single point with independent-particle optics (4 atoms, 768 k-points, 192-point k-mesh for the optics, 48 bands, k·p interpolation between the k-points): 38 s on 4 vCPUs (AMD EPYC)."]}}